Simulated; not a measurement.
{"formula": "Zr4O5N2", "space_group": "I4cm", "property": "phonon spectrum", "method": {"name": "harmonic phonons by finite displacements in r²SCAN", "program": "The DFT code for the forces and phonopy 4.13 for the interpolation, with our own scripts for the force constants and sums", "known_error": "In our tests of r²SCAN on insulators without moments, the highest optical frequency at Γ, without any longitudinal shift, was typically 1.3% from the measured one (91 crystals) and the entropy at 298 K 1.2% (62), with nine in ten within about 6 and 4%, but one soft polar mode was 30% too low."}, "notes": ["The force constants are from frozen waves at 4 distinct wavevectors, on a superlattice that is at least 17 Å across.", "The LO–TO splitting is from Born charges and ε∞ found by perturbation theory with r²SCAN.", "The sums over the modes are given whether or not the crystal survives to each temperature, and leave out anharmonicity and thermal expansion.", "An instability between the calculated wavevectors could be missed, as could a weak one to a uniform strain.", "The Debye temperature is that of a Debye spectrum with the same mean frequency, and can lie far from the usual one, which rests on the sound waves.", "The dispersion's lines are in the reciprocal axes of the conventional cell, and run from Γ up to the wave that doubles the primitive cell. A point with * is interpolated, which is least sure for the lowest branches, and can make a real mode imaginary. At ζ = 0 the longitudinal modes have their shift for that direction. Only the lowest and the highest modes are listed, and … stands for the rest.", "Wavevectors q are in the reciprocal axes of the conventional cell.", "The remaining notes are on the crystal's structure and ground state.", "The gap in r²SCAN is typically 20 to 30% too narrow, by our tests."], "caution": "The crystal's structure or ground state is in some doubt; see the notes after the results.", "structure": {"cell": {"a": 10.21, "c": 10.089}, "sites": [["Zr", "4a", 0, 0, 0], ["Zr", "4b", 0.5, 0, 0.0346], ["Zr", "8c", 0.229, 0.729, 0.0233], ["Zr", "16d", 0.0297, 0.2443, 0.2508], ["O", "8c", 0.122, 0.622, 0.1802], ["O", "16d", 0.1036, 0.137, 0.6262], ["O", "16d", 0.1169, 0.1495, 0.8808], ["N", "8c", 0.1105, 0.6105, 0.8914], ["N", "8c", 0.1365, 0.6365, 0.6127]], "relaxed_in": "r²SCAN", "starting_structure": "a calculated one from the Materials Project"}, "values": {"has_imaginary_modes": false, "highest_frequency_cm-1": 767, "optical_frequencies_at_gamma_cm-1": [129, 131, 134, 134, 136, 136, 136, 136, 138, 140, 143, 148, 148, 150, 150, 150, 160, 163, 168, 171, 171, 182, 182, 186, 186, 188, 199, 209, 209, 215, 220, 234, 237, 237, 241, 253, 254, 257, 257, 263, 270, 271, 271, 278, 280, 280, 287, 291, 297, 297, 298, 299, 299, 325, 325, 335, 335, 341, 341, 344, 347, 359, 361, 361, 361, 361, 362, 369, 369, 369, 372, 396, 396, 399, 408, 408, 416, 428, 439, 439, 451, 451, 454, 454, 458, 463, 479, 479, 483, 485, 485, 487, 488, 512, 513, 513, 519, 526, 526, 540, 547, 547, 550, 553, 566, 579, 579, 587, 592, 592, 595, 597, 606, 606, 635, 648, 648, 648, 671, 690, 697, 697, 699, 702, 707, 711, 711, 748, 762], "frequencies_at_zone_boundary_cm-1": {"q = (1/2, 1/2, 0)": [86, 87, 94, 107, 115, 126, 133, 134, 135, 137, 138, 143, 144, 145, 146, 150, 154, 154, 155, 161, 165, 168, 171, 172, 172, 182, 182, 186, 188, 201, 205, 214, 217, 218, 221, 237, 240, 249, 249, 253, 258, 260, 260, 264, 271, 271, 272, 277, 282, 284, 290, 295, 304, 309, 312, 315, 316, 323, 324, 339, 345, 348, 350, 351, 352, 354, 356, 371, 372, 379, 388, 392, 393, 394, 398, 399, 408, 410, 411, 416, 419, 419, 429, 432, 432, 438, 455, 459, 463, 464, 482, 487, 488, 492, 494, 496, 507, 510, 526, 527, 532, 535, 543, 548, 557, 562, 566, 569, 572, 586, 588, 600, 602, 604, 611, 614, 648, 652, 653, 666, 671, 678, 681, 681, 690, 703, 704, 704, 707, 733, 757, 760], "q = (1/2, 0, 1/2)": [89, 89, 99, 99, 123, 123, 134, 134, 136, 136, 140, 140, 143, 143, 151, 151, 156, 156, 160, 160, 163, 163, 170, 170, 174, 174, 188, 188, 197, 197, 206, 206, 212, 212, 227, 227, 250, 250, 254, 254, 259, 259, 266, 266, 278, 278, 284, 284, 295, 295, 299, 299, 310, 310, 316, 316, 323, 323, 328, 328, 337, 337, 348, 348, 352, 352, 358, 358, 365, 365, 376, 376, 384, 384, 392, 392, 403, 403, 414, 414, 423, 423, 435, 435, 442, 442, 445, 445, 465, 465, 484, 484, 496, 496, 506, 506, 510, 510, 519, 519, 537, 537, 553, 553, 564, 564, 571, 571, 578, 578, 589, 589, 600, 600, 612, 612, 651, 651, 656, 656, 668, 668, 688, 688, 700, 700, 705, 705, 719, 719, 757, 757], "q = (0, 0, 1)": [100, 100, 104, 111, 111, 112, 117, 119, 120, 120, 134, 134, 135, 140, 140, 144, 144, 150, 150, 152, 166, 166, 167, 180, 180, 181, 187, 191, 214, 214, 220, 229, 231, 245, 246, 246, 254, 254, 255, 263, 263, 264, 265, 265, 266, 270, 278, 278, 282, 286, 286, 286, 292, 295, 299, 300, 300, 310, 313, 321, 321, 324, 324, 326, 344, 344, 349, 353, 356, 361, 368, 368, 374, 374, 384, 400, 400, 410, 424, 424, 424, 428, 441, 449, 461, 461, 465, 478, 478, 481, 492, 499, 499, 502, 502, 505, 515, 518, 524, 524, 528, 532, 542, 542, 542, 543, 556, 556, 567, 576, 583, 603, 603, 615, 615, 618, 646, 650, 651, 651, 680, 680, 685, 693, 697, 699, 699, 713, 728, 728, 744, 767]}, "dispersion_cm-1": {"(ζ, 0, 0)": {"ζ = 0": [0, 0, 0, 129, 131, 134, 136, 136, 136, 136, 138, 138, 140, 143, 148, 149, 150, "…", 707, 711, 739, 748, 762], "ζ = 1/2*": [62, 64, 116, 118, 120, 124, 128, 128, 133, 134, 136, 139, 140, 143, 149, "…", 706, 717, 732, 756, 760], "ζ = 1": [100, 100, 104, 111, 111, 112, 117, 119, 120, 120, 134, 134, 135, 140, 140, 144, 144, 150, 150, 152, 166, "…", 699, 699, 713, 728, 728, 744, 767]}, "(ζ, ζ, 0)": {"ζ = 0": [0, 0, 0, 129, 131, 134, 136, 136, 136, 136, 138, 138, 140, 143, 148, 149, 150, "…", 707, 711, 739, 748, 762], "ζ = 1/4*": [45, 58, 88, 118, 122, 126, 133, 134, 135, 137, 138, 141, 141, 141, 146, "…", 706, 709, 735, 755, 760], "ζ = 1/2": [86, 87, 94, 107, 115, 126, 133, 134, 135, 137, 137, 143, 144, 145, 146, "…", 704, 707, 733, 757, 760]}, "(0, 0, ζ)": {"ζ = 0": [0, 0, 0, 129, 131, 134, 134, 136, 136, 136, 136, 138, 140, 143, 148, 148, 150, 150, 150, 161, 163, "…", 707, 711, 711, 714, 749, 762], "ζ = 1/2*": [63, 63, 119, 123, 125, 126, 126, 128, 129, 129, 135, 136, 138, 138, 144, 150, 157, 157, 159, 160, 160, "…", 699, 714, 718, 718, 746, 764], "ζ = 1": [100, 100, 104, 111, 111, 112, 117, 119, 120, 120, 134, 134, 135, 140, 140, 144, 144, 150, 150, 152, 166, "…", 699, 699, 713, 728, 728, 744, 767]}}, "density_of_states": {"bin_width_cm-1": 40, "percent_of_modes": [0, 1, 3, 11, 8, 5, 8, 8, 8, 7, 6, 5, 6, 5, 6, 3, 4, 5, 2, 0]}, "mean_frequency_cm-1": 377, "mean_frequency_by_element_cm-1": {"Zr": 216, "O": 444, "N": 534}, "debye_temperature_of_the_mean_frequency_K": 724, "widest_gap_cm-1": 15, "branch_groups": [{"branches": 116, "range_cm-1": [0, 620], "kinetic_energy_percent": {"O": 45, "Zr": 41, "N": 14}}, {"branches": 16, "range_cm-1": [635, 767], "kinetic_energy_percent": {"N": 48, "O": 48}}], "zero_point_energy_meV_per_atom": 70.2, "vibrational_free_energy_meV_per_atom": {"50 K": 70, "100 K": 69, "200 K": 62, "298 K": 48, "600 K": -31, "1000 K": -190}, "vibrational_entropy_J_per_K_mol_atoms": {"50 K": 0.6, "100 K": 3.3, "200 K": 10.5, "298 K": 17.1, "600 K": 31.9, "1000 K": 44.0}, "isochoric_heat_capacity_J_per_K_mol_atoms": {"50 K": 1.8, "100 K": 6.6, "200 K": 14.4, "298 K": 18.7, "600 K": 23.0, "1000 K": 24.2}, "isochoric_specific_heat_at_298_K_J_per_g_K": 0.434, "mean_on_site_force_constant_N_per_m": {"Zr": 308, "O": 207, "N": 253}, "rms_displacement_along_one_axis_at_298_K_Å": {"Zr": 0.056, "O": 0.07, "N": 0.063}, "rms_displacement_along_one_axis_at_0_K_Å": {"Zr": 0.032, "O": 0.053, "N": 0.051}, "rms_displacement_by_axis_at_298_K_Å": {"Zr": {"c": 0.057, "perpendicular to c": 0.056}, "O": {"c": 0.068, "perpendicular to c": 0.07}, "N": {"c": 0.063, "perpendicular to c": 0.063}}}, "ground_state": {"method": "r²SCAN", "program": "dft", "energy_above_hull_meV_per_atom": 1, "magnetic_order": "none"}, "notes_on_the_results": {"notes": ["The optical frequencies at Γ are without the shift of the longitudinal modes, which takes none above the highest.", "The zone's boundary is listed only where a wave doubles the cell. The softest mode there has 81% of its kinetic energy on Zr and 13% on O, and moves the atoms mostly along c. Zr moves furthest.", "The remaining notes are on the crystal's structure and ground state.", "Learned potentials relaxed some other structures of this formula and put them higher, and DFT didn't calculate them, so one may still be lower."]}, "run_times": {"this_property": ["r²SCAN single point (44 atoms, 32 k-points): 39 s on 4 vCPUs (AMD EPYC).", "r²SCAN single point, 162 runs: from 11 s (44 atoms, 32 k-points) to 65 s (88 atoms, 16 k-points) on 16 vCPUs, summing to 97 min.", "r²SCAN DFPT permittivity and Born charges with their ground state (44 atoms, 3×3×3 k-mesh, further k-points of its own for the field's response): 22 s on 16 vCPUs (AMD EPYC).", "phonopy, phonon spectrum and thermal properties from given force constants (44 atoms): 10 s on 4 vCPUs (AMD EPYC).", "phonopy, phonon density of states from given force constants (44 atoms): 4 s on 4 vCPUs (AMD EPYC).", "phonopy, phonon dispersion from given force constants (44 atoms): 4 s on 4 vCPUs (AMD EPYC).", "Together these used 26 vCPU-hours."]}}